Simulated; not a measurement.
{"series": "S at the O vacancy of amorphous InGaZnO₄ in a stack of amorphous SiO₂ on amorphous InGaZnO₄ (model 2), by its depth at interface 1, amorphous InGaZnO₄ under amorphous SiO₂", "what_changes": "its depth, and with it the local bonds and strain, which differ from site to site", "about": "These values are gathered from the members' own records, and the series may have further members that aren't given here. A pair of members is compared in the methods that have both. The methods disagree on it if two put it in opposite orders, each by more than any stated margin, and it's otherwise too close to tell if one is within that margin. Signs are counted likewise. A percentage is null where the mean size is within the margin. Agreement between methods doesn't show that they're right.", "quantities": [{"quantity": "the binding energy against the free atoms or radicals, in eV, with the Fermi level at mid-gap in amorphous InGaZnO₄", "methods_and_checks": ["Plane-wave PAW DFT, with waves that fade out about a cutoff of 510 eV and end at 561, the one k-point (¼, ¼, ¼) and 0.01 eV of Gaussian smearing. The meta-GGA r²SCAN and the screened hybrid HSE06 each relaxed all the atoms, at a fixed lattice. The learned potential PET-MAD proposed the forms. Each defect is in its lowest held charge, and a group such as OH is whole unless a note says otherwise. A layer's band edges are calculated apart, in the same functional on a k-mesh, and lined up by the potential at its inner atoms. They are the bulk material's, and lack a thin layer's confinement, though a monolayer's are those of the lone sheet. A crystal's have r²SCAN's shift from spin–orbit coupling, which nothing else has, and a glass's lie in the tails of its bands. Against 10 measured activation energies of H₂'s reaction with dangling bonds and of the H's loss, with zero-point terms, HSE06 was 0.35 eV off on average (16% of their size). That missed our marks, but beat predicting no change between like cases. The others' mean misses were: HISS 0.36 eV (17%), r²SCAN 0.39 eV (18%). At the Si and Ge of a channel, its barriers counted from H₂ in the gas were on average 0.33 eV too low (21%), and its energies to free an H atom 0.48 eV too high (18%). Some of the measured barriers count from H₂ dissolved in the oxide, which could move that first error by 0.1 eV (6%) either way. Those are all in Si, SiGe, SiC or SiO₂, and no other material's, passivant's or step's energy was checked. r²SCAN's anharmonic X–H stretches were on average 2.6% from 12 measured ones, some of them on free surfaces. That failed our check, as it did no better between like cases than predicting no change. Against 10 measured levels of dangling bonds at Si and SiC under SiO₂, HSE06 was 0.58 eV off on average (28% of the gap). That failed our check, as it did no better between like cases than predicting no change. On Si its +1/0 levels were on average 0.31 eV too low (28%), and its 0/−1 levels 0.13 eV too high (12%). On SiC those of a C adatom over a second-layer C, which may not be the measured centre, were 2.01 eV too high (62%). Against 46 measured levels of main-group defects in bulk crystals, placed in the middle of such stacks' channels, HSE06 gave a value for 43, and was 0.13 eV off on average (7% of the gap). That missed our marks, but beat predicting no change between like cases. Against 24 measured levels of transition metals placed likewise, HSE06 was 0.18 eV off on average (13% of the gap). That passed our check. Against 9 measured levels in insulators, which are less surely assigned, HSE06 gave a value for 7, and was 0.54 eV off on average (8% of the insulator's calculated gap), mostly too low. That missed our marks, but beat predicting no change between like cases. Against 36 measured valence offsets at insulators, HSE06 was 0.73 eV off on average (36% of their size), mostly too low. That missed our marks, but beat predicting no change between like cases. HSE06's isotropic hyperfine couplings were a median of 22% from 9 measured ones. That missed our marks, but beat predicting no change between like cases. For amorphous SiO₂ on amorphous InGaZnO₄ (model 2), the HSE06 barrier for holes from amorphous InGaZnO₄ into amorphous SiO₂, as a mean over its interfaces, is 0.48 eV (30%) under one laboratory's measurement."], "members": [{"member": "at a depth of 1.2 Å (O76, which was bonded to two Zn and one In)", "note": "At mid-gap HSE06 has the charge +2 when bare, and +6 with the passivant. In HSE06's charge +6 the passivant has left the vacancy's neighbours, and bonds only to O131, O77 and O86. The vacancy has itself moved or spread, so that charge's energies and levels include a rearrangement, which the bare defect's may lack. Bare: In HSE06's charge +2 every held start rebonded, so that the defect left the site at which it was made, or spread into the glass. A level to a charge that stayed includes that rearrangement, which needn't be undone when the carrier returns. Bare: In r²SCAN charge +2 lies 0.60 eV lower, by its relaxation alone, once the defect has moved to a site nearby, which r²SCAN's values leave out and the other functionals' include. So its levels and U with that charge don't compare with theirs. Bare: In charge +2 the atoms ended in different forms in HSE06 and r²SCAN, so part of their difference is one of structure. With the passivant: In HSE06 these atoms have left their sites in the clean stack, by up to 3.1 Å: in charge +6, Zn56, O75, O86, O120, O126, O131 and O134; in charge 0, In28 and Zn58. The energies and levels of such a charge include that rearrangement. With the passivant: In HSE06's charge +6 the stack has rebonded well beyond the defect, and an atom over 5 Å away has moved by over 1 Å. Its energy and levels include that rearrangement. With the passivant: In HSE06 the far atoms' potential fits the model of charge +6 poorly, so its correction is less sure. ", "r²SCAN": 3.7}, {"member": "at a depth of 2.3 Å (O106, which was bonded to one Ga, one In and one Zn)", "note": "At mid-gap HSE06 has the charge +2 when bare, and +6 with the passivant. Bare: In HSE06's charge +2 the atoms that have moved or rebonded reach nearly or right across the cell, so that form may need its own periodic images. In HSE06's charge +6 the passivated vacancy has moved or spread, by the test that the bare one has. Such a charge's energies and levels include that rearrangement. Bare: In HSE06's charge +2 every held start rebonded, so that the defect left the site at which it was made, or spread into the glass. A level to a charge that stayed includes that rearrangement, which needn't be undone when the carrier returns. Bare: In HSE06 these atoms have left their sites in the clean stack, by up to 3.5 Å: in charge 0, Ga19 and Zn44. The energies and levels of such a charge include that rearrangement. Bare: In charge 0 the atoms ended in different forms in HSE06 and r²SCAN, so part of their difference is one of structure. With the passivant: In HSE06 these atoms have left their sites in the clean stack, by up to 2.7 Å: in charge +6 and +2, O113, O120 and O134. The energies and levels of such a charge include that rearrangement. With the passivant: In HSE06's charge +6 and +2 the stack has rebonded well beyond the defect, and an atom over 5 Å away has moved by over 1 Å. Its energy and levels include that rearrangement. With the passivant: In HSE06 the far atoms' potential fits the model of charge +6 poorly, so its correction is less sure.", "HSE06": 1.44, "HISS": 1.5, "r²SCAN": 2.0}, {"member": "at a depth of 3.2 Å (O131, which was bonded to two Ga and one Zn)", "note": "At mid-gap HSE06 has the charge +2 when bare, and +6 with the passivant. Bare: In HSE06's charge +2, +1 and 0 the atoms that have moved or rebonded reach nearly or right across the cell, so that form may need its own periodic images. In HSE06's charge +6 the passivated vacancy has moved or spread, by the test that the bare one has. Such a charge's energies and levels include that rearrangement. Bare: In r²SCAN charge +2 lies 1.48 eV lower, by its relaxation alone, once the defect has moved to a site nearby, which isn't counted here. Bare: In charge +2 and 0 the atoms ended in different forms in HSE06 and r²SCAN, so part of their difference is one of structure. With the passivant: In HSE06 these atoms have left their sites in the clean stack, by up to 2.1 Å: in charge +6, Ga6 and O113. The energies and levels of such a charge include that rearrangement. With the passivant: In HSE06's charge +6 the stack has rebonded well beyond the defect, and an atom over 5 Å away has moved by over 1 Å. Its energy and levels include that rearrangement. With the passivant: In HSE06 the far atoms' potential fits the model of charge +6 poorly, so its correction is less sure.", "HSE06": 3.23, "HISS": 3.34, "r²SCAN": 3.99}, {"member": "at a depth of 6.6 Å (O110, which was bonded to three Ga and one In)", "note": "At mid-gap HSE06 has the charge +2 when bare, and +6 with the passivant. Bare: In r²SCAN charge +2 lies 0.92 eV lower, by its relaxation alone, once the defect has moved to a site nearby, which isn't counted here. Bare: In charge +2 and 0 the atoms ended in different forms in HSE06 and r²SCAN, so part of their difference is one of structure. With the passivant: In HSE06 these atoms have left their sites in the clean stack, by up to 1.7 Å: in charge +6, S246 and O119. The energies and levels of such a charge include that rearrangement. With the passivant: In charge +6 the atoms ended in different forms in HSE06 and r²SCAN, so part of their difference is one of structure. With the passivant: In HSE06 the far atoms' potential fits the model of charge +6 poorly, so its correction is less sure.", "HSE06": 4.71, "HISS": 4.82, "r²SCAN": 4.19}]}, {"quantity": "the energy that passivation takes up, in eV, with atoms exchanged with their elements and the Fermi level at mid-gap in amorphous InGaZnO₄"}, {"quantity": "the level +6/+2 with the passivant, in eV over the valence edge of amorphous InGaZnO₄", "methods_and_checks": ["Plane-wave PAW DFT, with waves that fade out about a cutoff of 510 eV and end at 561, the one k-point (¼, ¼, ¼) and 0.01 eV of Gaussian smearing. The meta-GGA r²SCAN and the screened hybrid HSE06 each relaxed all the atoms, at a fixed lattice. The learned potential PET-MAD proposed the forms. Each defect is in its lowest held charge, and a group such as OH is whole unless a note says otherwise. A layer's band edges are calculated apart, in the same functional on a k-mesh, and lined up by the potential at its inner atoms. They are the bulk material's, and lack a thin layer's confinement, though a monolayer's are those of the lone sheet. A crystal's have r²SCAN's shift from spin–orbit coupling, which nothing else has, and a glass's lie in the tails of its bands. Against 10 measured activation energies of H₂'s reaction with dangling bonds and of the H's loss, with zero-point terms, HSE06 was 0.35 eV off on average (16% of their size). That missed our marks, but beat predicting no change between like cases. The others' mean misses were: HISS 0.36 eV (17%), r²SCAN 0.39 eV (18%). At the Si and Ge of a channel, its barriers counted from H₂ in the gas were on average 0.33 eV too low (21%), and its energies to free an H atom 0.48 eV too high (18%). Some of the measured barriers count from H₂ dissolved in the oxide, which could move that first error by 0.1 eV (6%) either way. Those are all in Si, SiGe, SiC or SiO₂, and no other material's, passivant's or step's energy was checked. r²SCAN's anharmonic X–H stretches were on average 2.6% from 12 measured ones, some of them on free surfaces. That failed our check, as it did no better between like cases than predicting no change. Against 10 measured levels of dangling bonds at Si and SiC under SiO₂, HSE06 was 0.58 eV off on average (28% of the gap). That failed our check, as it did no better between like cases than predicting no change. On Si its +1/0 levels were on average 0.31 eV too low (28%), and its 0/−1 levels 0.13 eV too high (12%). On SiC those of a C adatom over a second-layer C, which may not be the measured centre, were 2.01 eV too high (62%). Against 46 measured levels of main-group defects in bulk crystals, placed in the middle of such stacks' channels, HSE06 gave a value for 43, and was 0.13 eV off on average (7% of the gap). That missed our marks, but beat predicting no change between like cases. Against 24 measured levels of transition metals placed likewise, HSE06 was 0.18 eV off on average (13% of the gap). That passed our check. Against 9 measured levels in insulators, which are less surely assigned, HSE06 gave a value for 7, and was 0.54 eV off on average (8% of the insulator's calculated gap), mostly too low. That missed our marks, but beat predicting no change between like cases. Against 36 measured valence offsets at insulators, HSE06 was 0.73 eV off on average (36% of their size), mostly too low. That missed our marks, but beat predicting no change between like cases. HSE06's isotropic hyperfine couplings were a median of 22% from 9 measured ones. That missed our marks, but beat predicting no change between like cases. For amorphous SiO₂ on amorphous InGaZnO₄ (model 2), the HSE06 barrier for holes from amorphous InGaZnO₄ into amorphous SiO₂, as a mean over its interfaces, is 0.48 eV (30%) under one laboratory's measurement."], "members": [{"member": "at a depth of 1.2 Å (O76, which was bonded to two Zn and one In)", "note": "In HSE06 these two charges are never the lowest together. In HSE06's charge +6 the passivant has left the vacancy's neighbours, and bonds only to O131, O77 and O86. The vacancy has itself moved or spread, so that charge's energies and levels include a rearrangement, which the bare defect's may lack. Bare: In HSE06's charge +2 every held start rebonded, so that the defect left the site at which it was made, or spread into the glass. A level to a charge that stayed includes that rearrangement, which needn't be undone when the carrier returns. Bare: In r²SCAN charge +2 lies 0.60 eV lower, by its relaxation alone, once the defect has moved to a site nearby, which r²SCAN's values leave out and the other functionals' include. So its levels and U with that charge don't compare with theirs. Bare: In charge +2 the atoms ended in different forms in HSE06 and r²SCAN, so part of their difference is one of structure. With the passivant: In HSE06 these atoms have left their sites in the clean stack, by up to 3.1 Å: in charge +6, Zn56, O75, O86, O120, O126, O131 and O134; in charge 0, In28 and Zn58. The energies and levels of such a charge include that rearrangement. With the passivant: In HSE06's charge +6 the stack has rebonded well beyond the defect, and an atom over 5 Å away has moved by over 1 Å. Its energy and levels include that rearrangement. With the passivant: In HSE06 the far atoms' potential fits the model of charge +6 poorly, so its correction is less sure. ", "HSE06": 1.54, "HISS": 1.99, "TASK": 0.76, "r²SCAN": 0.65}, {"member": "at a depth of 2.3 Å (O106, which was bonded to one Ga, one In and one Zn)", "note": "In HSE06's charge +6 the passivated vacancy has moved or spread, by the test that the bare one has. Such a charge's energies and levels include that rearrangement. Bare: In HSE06's charge +2 every held start rebonded, so that the defect left the site at which it was made, or spread into the glass. A level to a charge that stayed includes that rearrangement, which needn't be undone when the carrier returns. Bare: In HSE06 these atoms have left their sites in the clean stack, by up to 3.5 Å: in charge 0, Ga19 and Zn44. The energies and levels of such a charge include that rearrangement. Bare: In charge 0 the atoms ended in different forms in HSE06 and r²SCAN, so part of their difference is one of structure. With the passivant: In HSE06 these atoms have left their sites in the clean stack, by up to 2.7 Å: in charge +6 and +2, O113, O120 and O134. The energies and levels of such a charge include that rearrangement. With the passivant: In HSE06's charge +6 and +2 the stack has rebonded well beyond the defect, and an atom over 5 Å away has moved by over 1 Å. Its energy and levels include that rearrangement. With the passivant: In HSE06 the far atoms' potential fits the model of charge +6 poorly, so its correction is less sure.", "HSE06": 1.36, "HISS": 1.89, "TASK": 0.47, "r²SCAN": 0.41}, {"member": "at a depth of 6.6 Å (O110, which was bonded to three Ga and one In)", "note": "In HSE06 these two charges are never the lowest together. Bare: In r²SCAN charge +2 lies 0.92 eV lower, by its relaxation alone, once the defect has moved to a site nearby, which isn't counted here. Bare: In charge +2 and 0 the atoms ended in different forms in HSE06 and r²SCAN, so part of their difference is one of structure. With the passivant: In HSE06 these atoms have left their sites in the clean stack, by up to 1.7 Å: in charge +6, S246 and O119. The energies and levels of such a charge include that rearrangement. With the passivant: In charge +6 the atoms ended in different forms in HSE06 and r²SCAN, so part of their difference is one of structure. With the passivant: In HSE06 the far atoms' potential fits the model of charge +6 poorly, so its correction is less sure.", "HSE06": 1.62, "HISS": 2.09, "TASK": 0.81, "r²SCAN": 0.64}], "agreement": {"margin": 0.05, "HISS against HSE06": {"on_each_member's_sign": {"agree": 3, "disagree": 0}, "on_each_pair's_order": {"agree": 3, "disagree": 0}, "mean_difference": 0.483, "mean_absolute_difference_as_percent_of_the_mean_size": 32.1, "mean_absolute_difference_in_changes_between_members_as_percent_of_their_mean_size": 30.8}, "TASK against HSE06": {"on_each_member's_sign": {"agree": 3, "disagree": 0}, "on_each_pair's_order": {"agree": 2, "disagree": 0, "too_close_to_tell": 1}, "mean_difference": -0.827, "mean_absolute_difference_as_percent_of_the_mean_size": 54.9, "mean_absolute_difference_in_changes_between_members_as_percent_of_their_mean_size": 42.3}, "r²SCAN against HSE06": {"on_each_member's_sign": {"agree": 3, "disagree": 0}, "on_each_pair's_order": {"agree": 2, "disagree": 0, "too_close_to_tell": 1}, "mean_difference": -0.94, "mean_absolute_difference_as_percent_of_the_mean_size": 62.4, "mean_absolute_difference_in_changes_between_members_as_percent_of_their_mean_size": 34.6}}}, {"quantity": "the level +6/0 with the passivant, in eV over the valence edge of amorphous InGaZnO₄", "methods_and_checks": ["Plane-wave PAW DFT, with waves that fade out about a cutoff of 510 eV and end at 561, the one k-point (¼, ¼, ¼) and 0.01 eV of Gaussian smearing. The meta-GGA r²SCAN and the screened hybrid HSE06 each relaxed all the atoms, at a fixed lattice. The learned potential PET-MAD proposed the forms. Each defect is in its lowest held charge, and a group such as OH is whole unless a note says otherwise. A layer's band edges are calculated apart, in the same functional on a k-mesh, and lined up by the potential at its inner atoms. They are the bulk material's, and lack a thin layer's confinement, though a monolayer's are those of the lone sheet. A crystal's have r²SCAN's shift from spin–orbit coupling, which nothing else has, and a glass's lie in the tails of its bands. Against 10 measured activation energies of H₂'s reaction with dangling bonds and of the H's loss, with zero-point terms, HSE06 was 0.35 eV off on average (16% of their size). That missed our marks, but beat predicting no change between like cases. The others' mean misses were: HISS 0.36 eV (17%), r²SCAN 0.39 eV (18%). At the Si and Ge of a channel, its barriers counted from H₂ in the gas were on average 0.33 eV too low (21%), and its energies to free an H atom 0.48 eV too high (18%). Some of the measured barriers count from H₂ dissolved in the oxide, which could move that first error by 0.1 eV (6%) either way. Those are all in Si, SiGe, SiC or SiO₂, and no other material's, passivant's or step's energy was checked. r²SCAN's anharmonic X–H stretches were on average 2.6% from 12 measured ones, some of them on free surfaces. That failed our check, as it did no better between like cases than predicting no change. Against 10 measured levels of dangling bonds at Si and SiC under SiO₂, HSE06 was 0.58 eV off on average (28% of the gap). That failed our check, as it did no better between like cases than predicting no change. On Si its +1/0 levels were on average 0.31 eV too low (28%), and its 0/−1 levels 0.13 eV too high (12%). On SiC those of a C adatom over a second-layer C, which may not be the measured centre, were 2.01 eV too high (62%). Against 46 measured levels of main-group defects in bulk crystals, placed in the middle of such stacks' channels, HSE06 gave a value for 43, and was 0.13 eV off on average (7% of the gap). That missed our marks, but beat predicting no change between like cases. Against 24 measured levels of transition metals placed likewise, HSE06 was 0.18 eV off on average (13% of the gap). That passed our check. Against 9 measured levels in insulators, which are less surely assigned, HSE06 gave a value for 7, and was 0.54 eV off on average (8% of the insulator's calculated gap), mostly too low. That missed our marks, but beat predicting no change between like cases. Against 36 measured valence offsets at insulators, HSE06 was 0.73 eV off on average (36% of their size), mostly too low. That missed our marks, but beat predicting no change between like cases. HSE06's isotropic hyperfine couplings were a median of 22% from 9 measured ones. That missed our marks, but beat predicting no change between like cases. For amorphous SiO₂ on amorphous InGaZnO₄ (model 2), the HSE06 barrier for holes from amorphous InGaZnO₄ into amorphous SiO₂, as a mean over its interfaces, is 0.48 eV (30%) under one laboratory's measurement."], "members": [{"member": "at a depth of 1.2 Å (O76, which was bonded to two Zn and one In)", "note": "In HSE06's charge +6 the passivant has left the vacancy's neighbours, and bonds only to O131, O77 and O86. The vacancy has itself moved or spread, so that charge's energies and levels include a rearrangement, which the bare defect's may lack. Bare: In HSE06's charge +2 every held start rebonded, so that the defect left the site at which it was made, or spread into the glass. A level to a charge that stayed includes that rearrangement, which needn't be undone when the carrier returns. Bare: In r²SCAN charge +2 lies 0.60 eV lower, by its relaxation alone, once the defect has moved to a site nearby, which r²SCAN's values leave out and the other functionals' include. So its levels and U with that charge don't compare with theirs. Bare: In charge +2 the atoms ended in different forms in HSE06 and r²SCAN, so part of their difference is one of structure. With the passivant: In HSE06 these atoms have left their sites in the clean stack, by up to 3.1 Å: in charge +6, Zn56, O75, O86, O120, O126, O131 and O134; in charge 0, In28 and Zn58. The energies and levels of such a charge include that rearrangement. With the passivant: In HSE06's charge +6 the stack has rebonded well beyond the defect, and an atom over 5 Å away has moved by over 1 Å. Its energy and levels include that rearrangement. With the passivant: In HSE06 the far atoms' potential fits the model of charge +6 poorly, so its correction is less sure. ", "HSE06": 1.5, "HISS": 1.97, "TASK": 0.58, "r²SCAN": 0.58}, {"member": "at a depth of 3.2 Å (O131, which was bonded to two Ga and one Zn)", "note": "In HSE06's charge +6 the passivated vacancy has moved or spread, by the test that the bare one has. Such a charge's energies and levels include that rearrangement. Bare: In r²SCAN charge +2 lies 1.48 eV lower, by its relaxation alone, once the defect has moved to a site nearby, which isn't counted here. Bare: In charge +2 and 0 the atoms ended in different forms in HSE06 and r²SCAN, so part of their difference is one of structure. With the passivant: In HSE06 these atoms have left their sites in the clean stack, by up to 2.1 Å: in charge +6, Ga6 and O113. The energies and levels of such a charge include that rearrangement. With the passivant: In HSE06's charge +6 the stack has rebonded well beyond the defect, and an atom over 5 Å away has moved by over 1 Å. Its energy and levels include that rearrangement. With the passivant: In HSE06 the far atoms' potential fits the model of charge +6 poorly, so its correction is less sure.", "HSE06": 1.31, "HISS": 1.79, "TASK": 0.4, "r²SCAN": 0.39}, {"member": "at a depth of 6.6 Å (O110, which was bonded to three Ga and one In)", "note": "Bare: In r²SCAN charge +2 lies 0.92 eV lower, by its relaxation alone, once the defect has moved to a site nearby, which isn't counted here. Bare: In charge +2 and 0 the atoms ended in different forms in HSE06 and r²SCAN, so part of their difference is one of structure. With the passivant: In HSE06 these atoms have left their sites in the clean stack, by up to 1.7 Å: in charge +6, S246 and O119. The energies and levels of such a charge include that rearrangement. With the passivant: In charge +6 the atoms ended in different forms in HSE06 and r²SCAN, so part of their difference is one of structure. With the passivant: In HSE06 the far atoms' potential fits the model of charge +6 poorly, so its correction is less sure.", "HSE06": 1.53, "HISS": 2.01, "TASK": 0.63, "r²SCAN": 0.55}], "agreement": {"margin": 0.05, "HISS against HSE06": {"on_each_member's_sign": {"agree": 3, "disagree": 0}, "on_each_pair's_order": {"agree": 2, "disagree": 0, "too_close_to_tell": 1}, "mean_difference": 0.477, "mean_absolute_difference_as_percent_of_the_mean_size": 32.9, "mean_absolute_difference_in_changes_between_members_as_percent_of_their_mean_size": 4.5}, "TASK against HSE06": {"on_each_member's_sign": {"agree": 3, "disagree": 0}, "on_each_pair's_order": {"agree": 2, "disagree": 0, "too_close_to_tell": 1}, "mean_difference": -0.91, "mean_absolute_difference_as_percent_of_the_mean_size": 62.9, "mean_absolute_difference_in_changes_between_members_as_percent_of_their_mean_size": 9.1}, "r²SCAN against HSE06": {"on_each_member's_sign": {"agree": 3, "disagree": 0}, "on_each_pair's_order": {"agree": 2, "disagree": 0, "too_close_to_tell": 1}, "mean_difference": -0.94, "mean_absolute_difference_as_percent_of_the_mean_size": 65.0, "mean_absolute_difference_in_changes_between_members_as_percent_of_their_mean_size": 27.3}}}, {"quantity": "the level +2/+1 with the passivant, in eV over the valence edge of amorphous InGaZnO₄", "methods_and_checks": ["Plane-wave PAW DFT, with waves that fade out about a cutoff of 510 eV and end at 561, the one k-point (¼, ¼, ¼) and 0.01 eV of Gaussian smearing. The meta-GGA r²SCAN and the screened hybrid HSE06 each relaxed all the atoms, at a fixed lattice. The learned potential PET-MAD proposed the forms. Each defect is in its lowest held charge, and a group such as OH is whole unless a note says otherwise. A layer's band edges are calculated apart, in the same functional on a k-mesh, and lined up by the potential at its inner atoms. They are the bulk material's, and lack a thin layer's confinement, though a monolayer's are those of the lone sheet. A crystal's have r²SCAN's shift from spin–orbit coupling, which nothing else has, and a glass's lie in the tails of its bands. Against 10 measured activation energies of H₂'s reaction with dangling bonds and of the H's loss, with zero-point terms, HSE06 was 0.35 eV off on average (16% of their size). That missed our marks, but beat predicting no change between like cases. The others' mean misses were: HISS 0.36 eV (17%), r²SCAN 0.39 eV (18%). At the Si and Ge of a channel, its barriers counted from H₂ in the gas were on average 0.33 eV too low (21%), and its energies to free an H atom 0.48 eV too high (18%). Some of the measured barriers count from H₂ dissolved in the oxide, which could move that first error by 0.1 eV (6%) either way. Those are all in Si, SiGe, SiC or SiO₂, and no other material's, passivant's or step's energy was checked. r²SCAN's anharmonic X–H stretches were on average 2.6% from 12 measured ones, some of them on free surfaces. That failed our check, as it did no better between like cases than predicting no change. Against 10 measured levels of dangling bonds at Si and SiC under SiO₂, HSE06 was 0.58 eV off on average (28% of the gap). That failed our check, as it did no better between like cases than predicting no change. On Si its +1/0 levels were on average 0.31 eV too low (28%), and its 0/−1 levels 0.13 eV too high (12%). On SiC those of a C adatom over a second-layer C, which may not be the measured centre, were 2.01 eV too high (62%). Against 46 measured levels of main-group defects in bulk crystals, placed in the middle of such stacks' channels, HSE06 gave a value for 43, and was 0.13 eV off on average (7% of the gap). That missed our marks, but beat predicting no change between like cases. Against 24 measured levels of transition metals placed likewise, HSE06 was 0.18 eV off on average (13% of the gap). That passed our check. Against 9 measured levels in insulators, which are less surely assigned, HSE06 gave a value for 7, and was 0.54 eV off on average (8% of the insulator's calculated gap), mostly too low. That missed our marks, but beat predicting no change between like cases. Against 36 measured valence offsets at insulators, HSE06 was 0.73 eV off on average (36% of their size), mostly too low. That missed our marks, but beat predicting no change between like cases. HSE06's isotropic hyperfine couplings were a median of 22% from 9 measured ones. That missed our marks, but beat predicting no change between like cases. For amorphous SiO₂ on amorphous InGaZnO₄ (model 2), the HSE06 barrier for holes from amorphous InGaZnO₄ into amorphous SiO₂, as a mean over its interfaces, is 0.48 eV (30%) under one laboratory's measurement."], "members": [{"member": "at a depth of 1.2 Å (O76, which was bonded to two Zn and one In)", "note": "In HSE06 these two charges are never the lowest together. In HSE06's charge +6 the passivant has left the vacancy's neighbours, and bonds only to O131, O77 and O86. The vacancy has itself moved or spread, so that charge's energies and levels include a rearrangement, which the bare defect's may lack. Bare: In HSE06's charge +2 every held start rebonded, so that the defect left the site at which it was made, or spread into the glass. A level to a charge that stayed includes that rearrangement, which needn't be undone when the carrier returns. Bare: In r²SCAN charge +2 lies 0.60 eV lower, by its relaxation alone, once the defect has moved to a site nearby, which r²SCAN's values leave out and the other functionals' include. So its levels and U with that charge don't compare with theirs. Bare: In charge +2 the atoms ended in different forms in HSE06 and r²SCAN, so part of their difference is one of structure. With the passivant: In HSE06 these atoms have left their sites in the clean stack, by up to 3.1 Å: in charge +6, Zn56, O75, O86, O120, O126, O131 and O134; in charge 0, In28 and Zn58. The energies and levels of such a charge include that rearrangement. With the passivant: In HSE06's charge +6 the stack has rebonded well beyond the defect, and an atom over 5 Å away has moved by over 1 Å. Its energy and levels include that rearrangement. With the passivant: In HSE06 the far atoms' potential fits the model of charge +6 poorly, so its correction is less sure. ", "HSE06": 2.21, "HISS": 2.78, "TASK": 1.17, "r²SCAN": 1.04}, {"member": "at a depth of 2.3 Å (O106, which was bonded to one Ga, one In and one Zn)", "note": "In HSE06 these two charges are never the lowest together. In HSE06's charge +6 the passivated vacancy has moved or spread, by the test that the bare one has. Such a charge's energies and levels include that rearrangement. Bare: In HSE06's charge +2 every held start rebonded, so that the defect left the site at which it was made, or spread into the glass. A level to a charge that stayed includes that rearrangement, which needn't be undone when the carrier returns. Bare: In HSE06 these atoms have left their sites in the clean stack, by up to 3.5 Å: in charge 0, Ga19 and Zn44. The energies and levels of such a charge include that rearrangement. Bare: In charge 0 the atoms ended in different forms in HSE06 and r²SCAN, so part of their difference is one of structure. With the passivant: In HSE06 these atoms have left their sites in the clean stack, by up to 2.7 Å: in charge +6 and +2, O113, O120 and O134. The energies and levels of such a charge include that rearrangement. With the passivant: In HSE06's charge +6 and +2 the stack has rebonded well beyond the defect, and an atom over 5 Å away has moved by over 1 Å. Its energy and levels include that rearrangement. With the passivant: In HSE06 the far atoms' potential fits the model of charge +6 poorly, so its correction is less sure."}, {"member": "at a depth of 6.6 Å (O110, which was bonded to three Ga and one In)", "note": "In HSE06 these two charges are never the lowest together. Bare: In r²SCAN charge +2 lies 0.92 eV lower, by its relaxation alone, once the defect has moved to a site nearby, which isn't counted here. Bare: In charge +2 and 0 the atoms ended in different forms in HSE06 and r²SCAN, so part of their difference is one of structure. With the passivant: In HSE06 these atoms have left their sites in the clean stack, by up to 1.7 Å: in charge +6, S246 and O119. The energies and levels of such a charge include that rearrangement. With the passivant: In charge +6 the atoms ended in different forms in HSE06 and r²SCAN, so part of their difference is one of structure. With the passivant: In HSE06 the far atoms' potential fits the model of charge +6 poorly, so its correction is less sure.", "HSE06": 2.12, "HISS": 2.77, "TASK": 0.97, "r²SCAN": 0.89}]}, {"quantity": "the level +1/0 with the passivant, in eV over the valence edge of amorphous InGaZnO₄", "methods_and_checks": ["Plane-wave PAW DFT, with waves that fade out about a cutoff of 510 eV and end at 561, the one k-point (¼, ¼, ¼) and 0.01 eV of Gaussian smearing. The meta-GGA r²SCAN and the screened hybrid HSE06 each relaxed all the atoms, at a fixed lattice. The learned potential PET-MAD proposed the forms. Each defect is in its lowest held charge, and a group such as OH is whole unless a note says otherwise. A layer's band edges are calculated apart, in the same functional on a k-mesh, and lined up by the potential at its inner atoms. They are the bulk material's, and lack a thin layer's confinement, though a monolayer's are those of the lone sheet. A crystal's have r²SCAN's shift from spin–orbit coupling, which nothing else has, and a glass's lie in the tails of its bands. Against 10 measured activation energies of H₂'s reaction with dangling bonds and of the H's loss, with zero-point terms, HSE06 was 0.35 eV off on average (16% of their size). That missed our marks, but beat predicting no change between like cases. The others' mean misses were: HISS 0.36 eV (17%), r²SCAN 0.39 eV (18%). At the Si and Ge of a channel, its barriers counted from H₂ in the gas were on average 0.33 eV too low (21%), and its energies to free an H atom 0.48 eV too high (18%). Some of the measured barriers count from H₂ dissolved in the oxide, which could move that first error by 0.1 eV (6%) either way. Those are all in Si, SiGe, SiC or SiO₂, and no other material's, passivant's or step's energy was checked. r²SCAN's anharmonic X–H stretches were on average 2.6% from 12 measured ones, some of them on free surfaces. That failed our check, as it did no better between like cases than predicting no change. Against 10 measured levels of dangling bonds at Si and SiC under SiO₂, HSE06 was 0.58 eV off on average (28% of the gap). That failed our check, as it did no better between like cases than predicting no change. On Si its +1/0 levels were on average 0.31 eV too low (28%), and its 0/−1 levels 0.13 eV too high (12%). On SiC those of a C adatom over a second-layer C, which may not be the measured centre, were 2.01 eV too high (62%). Against 46 measured levels of main-group defects in bulk crystals, placed in the middle of such stacks' channels, HSE06 gave a value for 43, and was 0.13 eV off on average (7% of the gap). That missed our marks, but beat predicting no change between like cases. Against 24 measured levels of transition metals placed likewise, HSE06 was 0.18 eV off on average (13% of the gap). That passed our check. Against 9 measured levels in insulators, which are less surely assigned, HSE06 gave a value for 7, and was 0.54 eV off on average (8% of the insulator's calculated gap), mostly too low. That missed our marks, but beat predicting no change between like cases. Against 36 measured valence offsets at insulators, HSE06 was 0.73 eV off on average (36% of their size), mostly too low. That missed our marks, but beat predicting no change between like cases. HSE06's isotropic hyperfine couplings were a median of 22% from 9 measured ones. That missed our marks, but beat predicting no change between like cases. For amorphous SiO₂ on amorphous InGaZnO₄ (model 2), the HSE06 barrier for holes from amorphous InGaZnO₄ into amorphous SiO₂, as a mean over its interfaces, is 0.48 eV (30%) under one laboratory's measurement."], "members": [{"member": "at a depth of 1.2 Å (O76, which was bonded to two Zn and one In)", "note": "In HSE06 these two charges are never the lowest together. In HSE06's charge +6 the passivant has left the vacancy's neighbours, and bonds only to O131, O77 and O86. The vacancy has itself moved or spread, so that charge's energies and levels include a rearrangement, which the bare defect's may lack. Bare: In HSE06's charge +2 every held start rebonded, so that the defect left the site at which it was made, or spread into the glass. A level to a charge that stayed includes that rearrangement, which needn't be undone when the carrier returns. Bare: In r²SCAN charge +2 lies 0.60 eV lower, by its relaxation alone, once the defect has moved to a site nearby, which r²SCAN's values leave out and the other functionals' include. So its levels and U with that charge don't compare with theirs. Bare: In charge +2 the atoms ended in different forms in HSE06 and r²SCAN, so part of their difference is one of structure. With the passivant: In HSE06 these atoms have left their sites in the clean stack, by up to 3.1 Å: in charge +6, Zn56, O75, O86, O120, O126, O131 and O134; in charge 0, In28 and Zn58. The energies and levels of such a charge include that rearrangement. With the passivant: In HSE06's charge +6 the stack has rebonded well beyond the defect, and an atom over 5 Å away has moved by over 1 Å. Its energy and levels include that rearrangement. With the passivant: In HSE06 the far atoms' potential fits the model of charge +6 poorly, so its correction is less sure. ", "HSE06": 0.64, "HISS": 1.08, "TASK": -0.69, "r²SCAN": -0.13}, {"member": "at a depth of 2.3 Å (O106, which was bonded to one Ga, one In and one Zn)", "note": "In HSE06 these two charges are never the lowest together. In HSE06's charge +6 the passivated vacancy has moved or spread, by the test that the bare one has. Such a charge's energies and levels include that rearrangement. Bare: In HSE06's charge +2 every held start rebonded, so that the defect left the site at which it was made, or spread into the glass. A level to a charge that stayed includes that rearrangement, which needn't be undone when the carrier returns. Bare: In HSE06 these atoms have left their sites in the clean stack, by up to 3.5 Å: in charge 0, Ga19 and Zn44. The energies and levels of such a charge include that rearrangement. Bare: In charge 0 the atoms ended in different forms in HSE06 and r²SCAN, so part of their difference is one of structure. With the passivant: In HSE06 these atoms have left their sites in the clean stack, by up to 2.7 Å: in charge +6 and +2, O113, O120 and O134. The energies and levels of such a charge include that rearrangement. With the passivant: In HSE06's charge +6 and +2 the stack has rebonded well beyond the defect, and an atom over 5 Å away has moved by over 1 Å. Its energy and levels include that rearrangement. With the passivant: In HSE06 the far atoms' potential fits the model of charge +6 poorly, so its correction is less sure.", "HSE06": 0.35, "HISS": 0.75, "TASK": -0.6}, {"member": "at a depth of 6.6 Å (O110, which was bonded to three Ga and one In)", "note": "In HSE06 these two charges are never the lowest together. Bare: In r²SCAN charge +2 lies 0.92 eV lower, by its relaxation alone, once the defect has moved to a site nearby, which isn't counted here. Bare: In charge +2 and 0 the atoms ended in different forms in HSE06 and r²SCAN, so part of their difference is one of structure. With the passivant: In HSE06 these atoms have left their sites in the clean stack, by up to 1.7 Å: in charge +6, S246 and O119. The energies and levels of such a charge include that rearrangement. With the passivant: In charge +6 the atoms ended in different forms in HSE06 and r²SCAN, so part of their difference is one of structure. With the passivant: In HSE06 the far atoms' potential fits the model of charge +6 poorly, so its correction is less sure.", "HSE06": 0.58, "HISS": 0.89, "TASK": -0.44, "r²SCAN": -0.15}], "agreement": {"margin": 0.05, "HISS against HSE06": {"on_each_member's_sign": {"agree": 3, "disagree": 0}, "on_each_pair's_order": {"agree": 3, "disagree": 0}, "mean_difference": 0.383, "mean_absolute_difference_as_percent_of_the_mean_size": 73.2, "mean_absolute_difference_in_changes_between_members_as_percent_of_their_mean_size": 44.8}, "TASK against HSE06": {"on_each_member's_sign": {"agree": 0, "disagree": 3}, "on_each_pair's_order": {"agree": 1, "disagree": 2}, "mean_difference": -1.1, "mean_absolute_difference_as_percent_of_the_mean_size": 210.2, "mean_absolute_difference_in_changes_between_members_as_percent_of_their_mean_size": 131.0}, "r²SCAN against HSE06": {"on_each_member's_sign": {"agree": 0, "disagree": 2}, "on_each_pair's_order": {"agree": 0, "disagree": 0, "too_close_to_tell": 1}, "mean_difference": -0.75, "mean_absolute_difference_as_percent_of_the_mean_size": 123.0, "mean_absolute_difference_in_changes_between_members_as_percent_of_their_mean_size": 66.7}}}]}